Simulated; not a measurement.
{"formula": "KNpF5", "space_group": "C2/c", "property": "magnetic ground state among collinear orders", "method": {"name": "r²SCAN", "program": "dft", "known_error": "On compounds of Ce, Yb and the actinides in our tests, it told rightly whether a magnet has a net moment or is an antiferromagnet in 29 of 41, and gave moments to 30 of 43 that have no magnetic order."}, "notes": ["The moments are spins alone, and a site's is that within a sphere whose radius is about 0.4 of its atom's shortest bond.", "The values with spin–orbit coupling rest on a further run, with no atom moved and the spins started along c. All the others leave it out. A small change in an actinide's spin doesn't show that the coupling matters little.", "A partly filled 5f shell has several states in r²SCAN, and a calculation can end in one that is up to 0.1 eV per atom above the lowest, with another gap and another ranking of the magnetic orders.", "The moments on neptunium are the spins alone, without the orbital moment, which opposes the spin and is usually as large or larger. The real moments on neptunium, and their order, may be quite different, or they may vanish.", "r²SCAN puts the filled 5f levels of neptunium too high and the empty ones too low, so the real gap may be much wider than r²SCAN's, as it was by 1.5 to 2 eV in our tests of three dioxides.", "With spin–orbit coupling a gap in r²SCAN is usually too narrow, so it needn't be nearer the real one than the gap without."], "caution": "Some of these results are doubtful; see the notes after them.", "structure": {"cell": {"a": 10.396, "b": 7.45, "c": 8.936, "beta": 115.46}, "sites": [["K", "4e", 0, 0.4711, 0.25], ["Np", "4a", 0, 0, 0], ["F", "4e", 0, 0.0601, 0.25], ["F", "8f", 0.0082, 0.2845, 0.9741], ["F", "8f", 0.2247, 0.0131, 0.6139]], "relaxed_in": "r²SCAN", "starting_structure": "a calculated one from the Alexandria database"}, "values": {"magnetic_order": "antiferromagnetic", "kind_of_order_is_decided_in_this_method": false, "net_moment_μB_per_formula_unit": 0.0, "site_moments_μB": {"Np": [2.52, -2.52]}, "with_spin_orbit": {"sizes_of_spin_moments_μB": {"Np": 2.4}}, "without_it_on_the_same_k_points": {"sizes_of_spin_moments_μB": {"Np": 2.52}}, "list_of_orders": [{"order": "the ground state's order (spins opposed in all of the Np–Np pairs at 4.47 Å, half at 6.39 Å and none at 7.45 Å)", "energy_meV_per_magnetic_atom": -0.4}, {"order": "spins opposed in all of the Np–Np pairs at 4.47 Å, half at 6.39 Å and all at 7.45 Å", "energy_meV_per_magnetic_atom": -0.4}, {"order": "spins opposed in half of the Np–Np pairs at 4.47 Å, 3/4 at 6.39 Å and none at 7.45 Å", "energy_meV_per_magnetic_atom": -0.2}, {"order": "spins opposed in half of the Np–Np pairs at 4.47 Å, 1/4 at 6.39 Å and none at 7.45 Å", "energy_meV_per_magnetic_atom": -0.2}, {"order": "parallel spins", "energy_meV_per_magnetic_atom": 0}]}, "ground_state": {"method": "r²SCAN", "program": "dft", "energy_above_hull_meV_per_atom": 110}, "notes_on_the_results": {"notes": ["By their coarse meshes of k-points, the list's energies can be several meV off.", "The lowest orders that were compared lie within 1 meV per magnetic atom of each other, so in this method the crystal would order only below about 10 K, if at all, unless other pairs of spins couple more strongly.", "The magnetic order is undecided, since the lowest states are too close to rank with confidence. One of them has a net moment of 3.0 μB per formula unit, and the values are for another. Spins are opposed in all of the Np–Np pairs at 4.47 Å and in half at 6.39 Å. The spins form alternating (001) layers, 4.0 Å apart. The pairs that F bridges at over 140° are Np–F–Np at 4.47 Å (157°), all opposed.", "This is the lowest state found from nine collinear starts. The list's distances and energies, per Np, are from rougher runs with fewer k-points, on the structure relaxed from parallel spins. With the full k-points, and relaxed only where that promised a gain, this state lies 0.4 meV per Np below parallel spins. Relaxing this order promised next to no gain, so its structure is the one to which the parallel start relaxed. The gap depends on the order: in r²SCAN and on the same k-points, another state, with a net moment of 3.0 μB per formula unit, has a gap that is 0.12 eV narrower. The list leaves out further states, from +0.1 up."]}}